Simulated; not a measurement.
{"formula": "K2Au2USe4", "space_group": "C2/m", "property": "band gap", "method": {"name": "HSE06, without phonons or spin–orbit coupling", "program": "dft", "known_error": "We have no test on such magnets, and in our tests on four magnetic dioxides of actinides HSE06 missed the measured gap by 0.3 eV on average."}, "notes": ["HSE06 with spin–orbit coupling isn't set up here for magnets.", "Spin–orbit coupling, which is left out, splits a partly filled f shell, and may change this gap markedly.", "The remaining notes are on the crystal's structure and ground state.", "A partly filled 5f shell has several states in r²SCAN, and a calculation can end in one that is up to 0.1 eV per atom above the lowest, with another gap and another ranking of the magnetic orders.", "The ground state's moments on uranium are the spins alone, without the orbital moments that spin–orbit coupling brings. The real moments on uranium, and their order, may be quite different, or they may vanish.", "r²SCAN puts the filled 5f levels of uranium too high and the empty ones too low, so the real gap may be much wider than r²SCAN's.", "r²SCAN+rVV10 can choose the wrong magnetic order, or give one to a crystal that really has none."], "values": {"band_gap_eV": 1.21, "gap_type": "direct", "valence_top_at": "Γ", "conduction_bottom_at": "Γ", "least_direct_gap_eV": 1.21, "band_gap_with_spin_orbit_eV": null}, "structure": {"cell": {"a": 15.082, "b": 4.18, "c": 7.916, "beta": 110.44}, "sites": [["K", "4i", 0.1333, 0, 0.5786], ["Au", "4i", 0.3211, 0, 0.0124], ["U", "2a", 0, 0, 0], ["Se", "4i", 0.1963, 0, 0.2104], ["Se", "4i", 0.4904, 0, 0.2468]], "relaxed_in": "r²SCAN+rVV10", "starting_structure": "a calculated one from the Alexandria database"}, "ground_state": {"method": "r²SCAN+rVV10", "program": "dft", "energy_above_hull_meV_per_atom": 47, "band_gap_eV": 0.39, "magnetic_order": "ferromagnetic"}, "notes_on_the_results": {"notes": ["Both edges belong to the majority spin."]}, "run_times": {"this_property": ["HSE06 single point with band energies, 2 runs (9 atoms, 36 k-points, bands at 5 k-points, spin-polarised): 3.8 to 11 min each on 16 vCPUs (Intel Xeon).", "PBEsol+U single point, 2 runs (9 atoms, 12 k-points, spin-polarised): 13 to 29 s each on 4 vCPUs (Intel Xeon).", "PBEsol+U search for the lowest filling of the orbitals (9 atoms, 12 k-points, spin-polarised, light settings): 62 s on 4 vCPUs (Intel Xeon).", "Together these used 4.2 vCPU-hours."]}}